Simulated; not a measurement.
{"formula": "ICl3", "space_group": "P-1", "property": "electric field gradients and quadrupole couplings", "method": {"name": "r²SCAN+rVV10", "program": "dft", "known_error": "In our tests on 74 crystals, 83 quadrupole couplings of various elements lay typically 10% from the measured ones, and within 25% four times in five, though small ones can be far off."}, "notes": ["The gradients are for atoms at rest. Vzz is the tensor's principal value of largest size. A coupling is the size of eQVzz/h, for the isotope's tabulated quadrupole moment Q (Stone, IAEA, INDC(NDS)-0833, 2021). A site's number counts its element's sites in the structure's order.", "Spin–orbit coupling is left out, which can move the gradients at and beside I. In our tests it moved some heavy elements' by next to nothing, and Bi's in Bi₂Se₃ by over half."], "caution": "The crystal's structure or ground state is in some doubt; see the notes after the results.", "values": {"sites": {"I": {"Vzz_1e21_V_per_m2": -176, "asymmetry": 0.06, "isotope": "127I", "quadrupole_coupling_size_MHz": 2931, "highest_NQR_line_MHz": 879}, "Cl1": {"Vzz_1e21_V_per_m2": -16.3, "asymmetry": 0.16, "Vzz_axis": "at 90° to its shortest bond (to I)", "isotope": "35Cl", "quadrupole_coupling_size_MHz": 32.2, "highest_NQR_line_MHz": 16.2}, "Cl2": {"Vzz_1e21_V_per_m2": 34.4, "asymmetry": 0.14, "Vzz_axis": "towards a neighbouring I", "isotope": "35Cl", "quadrupole_coupling_size_MHz": 67.9, "highest_NQR_line_MHz": 34.1}, "Cl3": {"Vzz_1e21_V_per_m2": 32.9, "asymmetry": 0.13, "Vzz_axis": "towards a neighbouring I", "isotope": "35Cl", "quadrupole_coupling_size_MHz": 65.0, "highest_NQR_line_MHz": 32.6}}}, "structure": {"cell": {"a": 5.412, "b": 5.682, "c": 8.303, "alpha": 72.12, "beta": 77.56, "gamma": 80.85}, "sites": [["I", "2i", 0.1821, 0.0014, 0.1859], ["Cl", "2i", 0.1297, 0.2934, 0.86], ["Cl", "2i", 0.215, 0.7258, 0.462], ["Cl", "2i", 0.4592, 0.276, 0.2049]], "relaxed_in": "r²SCAN+rVV10", "starting_structure": "a measured one from the Crystallography Open Database"}, "ground_state": {"method": "r²SCAN+rVV10", "program": "dft", "energy_above_hull_meV_per_atom": 0, "magnetic_order": "none"}, "notes_on_the_results": {"notes": ["By Löwdin's projections, Cl1's p orbital along the axis of Vzz holds 1.99 electrons, and the two across it 1.71 each on average; Cl2's p orbital along the axis of Vzz holds 1.37 electrons, and the two across it 1.96 each on average; Cl3's p orbital along the axis of Vzz holds 1.39 electrons, and the two across it 1.96 each on average. These counts move charge from anions to cations, so they compare only between sites with like neighbours, and to about 0.03 electron. In our tests such counts followed large changes of a gradient, but not always those of about 10%.", "The remaining notes are on the crystal's structure and ground state.", "In our tests on crystals of molecules, so narrow a gap in r²SCAN+rVV10 was typically 25 to 40% narrower than HSE06's, which may itself be too narrow."]}, "run_times": {"this_property": ["r²SCAN+rVV10 single point with electric field gradients (8 atoms, 196 k-points): 8 s on 16 vCPUs (AMD EPYC).", "r²SCAN+rVV10 single point (8 atoms, 196 k-points): 12 s on 16 vCPUs (AMD EPYC).", "Together these used 5.3 vCPU-minutes."]}}